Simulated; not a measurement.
{"material": "amorphous SiO₂/largely crystalline HfO₂ with an oxide layer of 50% La and 50% Tm", "family": "dipole layers between amorphous silica and largely crystalline hafnia", "design": {"dopant": "La", "codopant": "Tm", "share": 50}, "added_cations_1e14_per_cm2": {"La": 3.63, "Tm": 3.63}, "method": "Learned potentials made this structure. NEP89 quenched the two films, and PET-MAD relaxed them, and then, with every mass set to 25 u, melted the middle of the stack at 5000 K, held it at 3200 K for 4.5 ps, cooled it to 1400 K in 9 ps and then to 100 K, and relaxed it. r²SCAN in our DFT code at 500 eV (PAW, Γ point, dipole correction) then relaxed it for up to 12 steps, towards 0.12 eV/Å. Atoms tagged 0 stayed where the potentials put them, and those tagged 2 moved as one body. The undoped stacks' and crystalline oxides' values were calculated beforehand in our DFT code, with the same PAW files. A threshold shift is the vacuum step of a blank, which is the same stack with a layer of HfO₂, less this stack's. The learned potential is poor for open 4f shells, so it melted Lu in place of Tm, and only the DFT relaxation tells the two apart. There Tm is trivalent, with its 4f electrons held in the core, so their levels are left out of the gap.", "check_against_measurements": "This method missed its check: for six elements, differences between mean shifts were 0.32 V off, where 0.25 was allowed and predicting no change gives 0.44. That supports a large change's direction, and not its size. The other quantities are unchecked. No measured shift was compared for Tm.", "limits": "There is no silicon channel, gate metal or fixed charge, and the layer was put at the interface by hand. The potentials have no explicit long-range electrostatics. PET-MAD's energies favour large dipoles more than r²SCAN's do, so it probably exaggerates differences between layers. The slab's free faces can set its gap. The melt's height is fixed by an assumed volume for each oxide, which the added thickness mostly repeats.", "note": "This is one small glass. Its step scatters from glass to glass by 0.6 to 1.2 V, depending on the layer, so only the mean of many is a prediction. A state's shares are as our DFT code divides it among the atoms, and another division would give other shares.", "caution": "Some of these results are doubtful; see the notes after them.", "zero_of_the_shifts": "The blank only adds HfO₂ to HfO₂, which should shift nothing, yet its vacuum step lies 0.26 ± 0.05 V from that of the stack with no layer, for an unknown cause. So the zero of these shifts is unsure by about that much, and those from the blank were mostly more negative than the measured ones.", "threshold_shift_of_all_cells_V": {"mean": -0.441, "standard_error": 0.075, "cells": 128, "mean_from_the_stack_with_no_layer": -0.177}, "r2SCAN": {"vacuum_step_hafnia_less_silica_eV": -2.439, "slab_gap_eV": 3.335, "highest_filled_state_shares": {"O": 0.94, "Si": 0.03, "Hf": 0.0, "Tm": 0.0, "La": 0.02}, "lowest_empty_state_shares": {"O": 0.42, "Si": 0.0, "Hf": 0.44, "Tm": 0.0, "La": 0.13}, "threshold_shift_V": 0.762, "largest_force_left_eV_per_angstrom": 0.074, "dopants": {"La": {"effective_coordination_number": 4.32, "oxygen_bond_angstrom": 2.385, "share_of_its_oxygens_on_Si": 0.24, "share_of_its_oxygens_on_Hf": 0.76}, "Tm": {"effective_coordination_number": 5.08, "oxygen_bond_angstrom": 2.213, "share_of_its_oxygens_on_Si": 0.62, "share_of_its_oxygens_on_Hf": 0.52}}, "Si_O_Si_bridges": 41, "oxygens_on_one_Si": 14, "O_O_bonds": 0}, "structure_from_the_learned_potentials": {"cell_angstrom": [10.5, 10.5, 29.0], "elements": "O O O O Si O O Si Si Si O O Si O O O O Si Si O O O O O Si Si O Si O O O O O Si Si Si O Si Si Si Si O O O O O O Si O O O O O O O O O O Si Si Si O O Si O O Si O O O Si O O O Hf O O Hf O O O Hf O O Hf O Hf Hf O O O O Hf Hf Hf O O O Hf Hf O O O O O O O Hf Hf Hf Hf O O Hf Hf O O O O Hf O O Hf Hf O Hf O Hf O O O Hf O O O O O O Hf O O O O O O O O O Tm O Tm O La La Tm O La Tm O O O O La O", "tags": "01001011111001110110111010011010100000000111001001101010000100000110111021211212122221222112111221122222221111111222111112112112121212122222121111111111111111111111", "positions_angstrom": [[6.782, 2.084, 7.327], [9.391, 6.265, 10.189], [2.41, 1.189, 8.125], [6.141, 0.869, 5.088], [9.667, 6.121, 13.912], [6.708, 7.78, 6.356], [6.81, 6.741, 9.744], [9.226, 2.392, 10.96], [10.094, 4.933, 9.589], [6.63, 8.443, 14.91], [3.35, 9.729, 12.421], [4.824, 8.987, 5.209], [7.979, 6.825, 6.774], [3.499, 1.623, 12.995], [4.401, 6.252, 9.686], [2.278, 3.927, 12.75], [10.348, 5.186, 8.009], [2.702, 0.3, 9.483], [8.287, 7.311, 9.678], [9.706, 1.882, 7.73], [1.999, 0.98, 10.79], [7.084, 7.937, 13.353], [9.116, 3.661, 9.919], [5.014, 4.557, 7.525], [4.7, 9.715, 11.438], [10.426, 5.354, 6.394], [1.465, 5.712, 5.942], [0.849, 4.101, 12.072], [2.115, 9.329, 9.164], [2.702, 5.34, 8.22], [0.89, 4.749, 10.572], [10.083, 3.88, 5.838], [0.011, 2.712, 11.922], [9.359, 0.531, 8.564], [7.016, 2.098, 5.715], [4.957, 0.007, 5.816], [5.346, 5.989, 5.266], [6.513, 0.741, 8.184], [1.21, 9.049, 7.848], [5.143, 7.518, 5.876], [9.977, 2.309, 6.183], [8.3, 8.496, 10.84], [8.838, 9.858, 13.117], [10.429, 6.926, 15.12], [9.336, 6.486, 5.899], [7.905, 10.429, 8.203], [4.187, 10.477, 10.077], [2.366, 6.455, 7.093], [0.948, 1.643, 5.849], [5.805, 0.145, 12.151], [6.29, 1.308, 9.646], [7.331, 5.355, 6.963], [3.476, 7.608, 17.355], [8.602, 1.874, 5.375], [4.118, 3.636, 9.8], [1.222, 7.476, 7.638], [6.362, 3.542, 5.314], [3.753, 7.246, 6.739], [2.174, 0.802, 6.529], [5.526, 6.696, 10.717], [5.979, 4.816, 6.244], [10.334, 9.829, 8.123], [5.356, 10.391, 7.413], [4.13, 4.898, 8.841], [1.809, 9.721, 6.5], [5.16, 8.195, 11.239], [2.376, 0.627, 12.335], [3.577, 0.885, 5.708], [9.468, 1.011, 10.116], [5.808, 5.614, 11.864], [8.376, 8.455, 12.456], [8.545, 7.534, 8.094], [7.682, 5.595, 22.086], [2.597, 9.162, 19.275], [2.43, 6.714, 22.383], [4.118, 2.367, 18.432], [7.93, 2.28, 11.937], [9.432, 1.462, 22.384], [7.961, 7.558, 18.223], [7.68, 8.121, 21.894], [1.509, 0.773, 17.613], [4.18, 4.13, 23.483], [4.172, 2.874, 21.9], [5.93, 8.086, 23.846], [2.43, 1.465, 22.384], [9.494, 1.862, 20.332], [5.932, 6.712, 22.377], [4.179, 9.379, 23.48], [2.433, 5.28, 23.912], [1.149, 0.291, 13.282], [0.65, 7.647, 17.836], [0.677, 8.12, 21.896], [7.154, 8.404, 19.716], [2.064, 9.241, 17.154], [4.106, 0.338, 19.174], [5.933, 5.278, 23.906], [0.678, 2.871, 21.901], [3.863, 10.366, 17.223], [3.541, 3.51, 14.216], [5.931, 1.463, 22.382], [9.431, 2.835, 23.854], [2.428, 8.087, 23.852], [5.93, 0.027, 23.909], [2.431, 0.029, 23.91], [4.18, 0.348, 22.09], [7.68, 2.871, 21.898], [5.826, 1.382, 20.174], [7.746, 1.588, 19.448], [8.614, 0.021, 16.769], [0.699, 1.114, 19.404], [3.991, 7.444, 19.354], [4.312, 5.557, 18.533], [7.569, 10.23, 18.587], [0.68, 9.376, 23.481], [7.681, 9.375, 23.479], [9.431, 0.025, 23.911], [1.029, 3.124, 18.662], [2.318, 9.146, 15.198], [5.922, 6.818, 20.23], [9.437, 7.159, 16.921], [9.677, 6.754, 20.244], [7.681, 0.346, 22.092], [2.551, 2.65, 17.308], [4.299, 5.893, 16.434], [9.43, 8.084, 23.849], [0.705, 8.066, 19.832], [9.389, 5.24, 17.425], [7.682, 4.129, 23.479], [2.315, 6.76, 20.266], [9.429, 5.278, 23.908], [4.053, 5.481, 14.436], [0.681, 4.127, 23.485], [2.498, 1.159, 20.255], [5.929, 2.838, 23.85], [3.134, 1.933, 15.509], [0.681, 0.344, 22.091], [0.682, 5.593, 22.092], [2.429, 2.838, 23.856], [9.432, 6.712, 22.379], [4.172, 8.123, 21.896], [10.331, 9.808, 19.503], [4.18, 5.597, 22.091], [8.004, 8.61, 15.801], [8.305, 5.475, 14.52], [9.039, 1.699, 17.799], [5.502, 3.319, 13.726], [2.892, 4.349, 16.326], [5.285, 9.14, 19.415], [6.12, 5.484, 13.906], [9.591, 7.443, 12.892], [3.871, 0.052, 14.811], [7.975, 1.305, 15.414], [9.904, 4.434, 19.582], [5.221, 3.982, 19.799], [7.348, 0.852, 13.404], [7.388, 3.474, 18.885], [7.896, 3.675, 16.413], [0.335, 9.154, 14.247], [5.969, 4.738, 16.328], [10.34, 9.619, 16.285], [5.689, 7.248, 15.404], [0.0, 5.023, 13.127], [5.452, 2.607, 11.191], [5.938, 9.904, 14.791]]}, "structure_after_r2SCAN": {"cell_angstrom": [10.5, 10.5, 29.0], "elements": "O O O O Si O O Si Si Si O O Si O O O O Si Si O O O O O Si Si O Si O O O O O Si Si Si O Si Si Si Si O O O O O O Si O O O O O O O O O O Si Si Si O O Si O O Si O O O Si O O O Hf O O Hf O O O Hf O O Hf O Hf Hf O O O O Hf Hf Hf O O O Hf Hf O O O O O O O Hf Hf Hf Hf O O Hf Hf O O O O Hf O O Hf Hf O Hf O Hf O O O Hf O O O O O O Hf O O O O O O O O O Tm O Tm O La La Tm O La Tm O O O O La O", "tags": "01001011111001110110111010011010100000000111001001101010000100000110111021211212122221222112111221122222221111111222111112112112121212122222121111111111111111111111", "positions_angstrom": [[6.782, 2.084, 7.327], [9.475, 6.266, 10.193], [2.41, 1.189, 8.125], [6.141, 0.869, 5.088], [9.832, 6.102, 13.832], [6.708, 7.78, 6.356], [6.895, 6.671, 9.79], [9.324, 2.39, 10.952], [10.168, 4.93, 9.586], [6.804, 8.383, 14.856], [3.42, 9.721, 12.385], [4.824, 8.987, 5.209], [7.979, 6.825, 6.774], [3.628, 1.623, 12.925], [4.447, 6.269, 9.642], [2.416, 3.907, 12.697], [10.348, 5.186, 8.009], [2.754, 0.276, 9.453], [8.35, 7.286, 9.672], [9.706, 1.882, 7.73], [2.101, 0.995, 10.76], [7.218, 7.864, 13.297], [9.19, 3.664, 9.93], [5.014, 4.557, 7.525], [4.769, 9.677, 11.395], [10.426, 5.354, 6.394], [1.465, 5.712, 5.942], [0.992, 4.071, 12.002], [2.113, 9.325, 9.164], [2.702, 5.34, 8.22], [0.999, 4.731, 10.513], [10.083, 3.88, 5.838], [0.136, 2.688, 11.886], [9.359, 0.531, 8.564], [7.016, 2.098, 5.715], [4.957, 0.007, 5.816], [5.346, 5.989, 5.266], [6.513, 0.741, 8.184], [1.21, 9.049, 7.848], [5.143, 7.518, 5.876], [9.977, 2.309, 6.183], [8.376, 8.497, 10.802], [8.944, 9.83, 13.087], [10.632, 6.889, 15.023], [9.336, 6.486, 5.899], [7.905, 10.429, 8.203], [4.237, 10.376, 10.016], [2.366, 6.455, 7.093], [0.948, 1.643, 5.849], [5.869, 0.096, 12.133], [6.287, 1.305, 9.645], [7.331, 5.355, 6.963], [3.651, 7.566, 17.265], [8.602, 1.874, 5.375], [4.117, 3.648, 9.81], [1.222, 7.476, 7.638], [6.362, 3.542, 5.314], [3.753, 7.246, 6.739], [2.174, 0.802, 6.529], [5.57, 6.653, 10.697], [5.979, 4.816, 6.244], [10.334, 9.829, 8.123], [5.356, 10.391, 7.413], [4.13, 4.898, 8.841], [1.809, 9.721, 6.5], [5.23, 8.146, 11.259], [2.482, 0.644, 12.294], [3.577, 0.885, 5.708], [9.509, 1.0, 10.117], [5.81, 5.52, 11.811], [8.495, 8.434, 12.407], [8.545, 7.534, 8.094], [7.896, 5.565, 21.979], [2.802, 9.124, 19.174], [2.644, 6.684, 22.276], [4.304, 2.32, 18.316], [8.035, 2.292, 11.934], [9.646, 1.433, 22.277], [8.166, 7.498, 18.132], [7.894, 8.092, 21.787], [1.715, 0.722, 17.529], [4.394, 4.101, 23.376], [4.386, 2.844, 21.793], [6.144, 8.057, 23.739], [2.644, 1.436, 22.277], [9.69, 1.82, 20.237], [6.146, 6.683, 22.271], [4.393, 9.35, 23.374], [2.647, 5.25, 23.806], [1.27, 0.329, 13.266], [0.836, 7.599, 17.741], [0.891, 8.091, 21.79], [7.36, 8.358, 19.603], [2.25, 9.19, 17.044], [4.291, 0.283, 19.039], [6.147, 5.249, 23.8], [0.892, 2.842, 21.795], [4.057, 10.304, 17.1], [3.688, 3.474, 14.159], [6.145, 1.433, 22.276], [9.645, 2.806, 23.748], [2.642, 8.058, 23.745], [6.144, -0.003, 23.802], [2.645, -0.001, 23.804], [4.394, 0.318, 21.984], [7.894, 2.841, 21.792], [6.036, 1.341, 20.067], [7.959, 1.523, 19.338], [8.799, -0.038, 16.669], [0.893, 1.084, 19.302], [4.194, 7.413, 19.251], [4.489, 5.518, 18.455], [7.756, 10.173, 18.473], [0.894, 9.346, 23.374], [7.895, 9.346, 23.373], [9.645, -0.004, 23.804], [1.214, 3.078, 18.576], [2.484, 9.1, 15.098], [6.134, 6.784, 20.13], [9.632, 7.11, 16.811], [9.879, 6.719, 20.148], [7.895, 0.316, 21.986], [2.726, 2.603, 17.202], [4.46, 5.848, 16.35], [9.644, 8.055, 23.742], [0.91, 8.025, 19.725], [9.585, 5.189, 17.31], [7.896, 4.099, 23.372], [2.525, 6.737, 20.172], [9.644, 5.248, 23.802], [4.212, 5.446, 14.369], [0.895, 4.098, 23.379], [2.701, 1.117, 20.152], [6.144, 2.809, 23.744], [3.306, 1.879, 15.43], [0.895, 0.315, 21.984], [0.897, 5.563, 21.986], [2.643, 2.808, 23.749], [9.647, 6.682, 22.272], [4.386, 8.093, 21.79], [10.533, 9.765, 19.415], [4.394, 5.567, 21.985], [8.195, 8.534, 15.72], [8.476, 5.466, 14.463], [9.276, 1.616, 17.718], [5.661, 3.258, 13.711], [3.046, 4.304, 16.235], [5.487, 9.1, 19.285], [6.272, 5.446, 13.834], [9.722, 7.428, 12.827], [4.042, -0.002, 14.687], [8.134, 1.277, 15.365], [10.054, 4.394, 19.439], [5.426, 3.924, 19.666], [7.435, 0.836, 13.361], [7.606, 3.41, 18.775], [8.057, 3.611, 16.295], [0.498, 9.114, 14.134], [6.131, 4.682, 16.248], [10.521, 9.565, 16.193], [5.862, 7.192, 15.358], [0.154, 5.004, 13.051], [5.516, 2.664, 11.16], [6.124, 9.846, 14.757]]}, "notes_on_the_results": {"known_limit": "Where our DFT code holds a lanthanide's 4f shell in the core, it uses pslibrary's PAW files with an added f projector. That projector was set by agreement with VASP, so a repeat in VASP isn't wholly independent. "}, "run_times": ["melt and quench of 2 cells with the learned potential PET-MAD, 64 runs (164 atoms): 2,121 to 5,505 s each on 4 vCPUs (AMD EPYC, Intel Xeon).", "r²SCAN relaxation in our DFT code, 128 runs (164 atoms): 119 to 1,366 s each on 16 vCPUs (AMD EPYC, Intel Xeon).", "HSE06 single point in our DFT code, 4 runs (164 atoms): 464 to 1,400 s each on 16 vCPUs (AMD EPYC, Intel Xeon)."]}